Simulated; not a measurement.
{"molecule": "WHF", "what": "The cross section and rate for the ionisation of fluorohydridotungsten by electrons, with its polarisability, in the gas", "formula": "HFW", "about": "Each species is calculated as one molecule in vacuum, in its lowest form found. Molecules are chosen to fill series, and some have never been made.", "series": ["The ions of MHF, in the gas", "The ions of WFX, in the gas", "The ions of WHX, in the gas", "The ions of WHₙF, in the gas", "The ions of WH₂₋ₙFₙ, in the gas", "The ions of WHFₙ, in the gas"], "method": {"structure": "The lowest form found of the neutral, a quintet, from starts that the learned potential OrbMol-v2 proposed. It was relaxed in ωB97X-D3(BJ), in PySCF.", "cross_section": "The binary-encounter-Bethe (BEB) model of Kim and Rudd (Phys. Rev. A 50, 3954), a formula with no fitted constant, on the binding and kinetic energies of Hartree–Fock orbitals from PySCF 2.15.1. Those are in def2-TZVP. The level with the largest share (100%) of the orbital that ωB97X-D3(BJ)'s ion lacks is moved to ωB97M-V's vertical ionisation energy, as is any that lies above that, and the others keep Hartree–Fock's energies, which are often too deep. The rates depend strongly on those levels, so they're rougher than the peak. It's the total over all the ions that a collision gives, but leaves out excitation followed by autoionisation. Orbitals of like energies are listed together. Atoms beyond Ne have that basis uncontracted, and SBKJC core potentials, after Huo and Kim (Chem. Phys. Lett. 319, 576). Ionisation from those cores is left out.", "on_G₀W₀'s_levels": "The same sum, on ωB97X-D3(BJ)'s orbitals in that basis, with their binding energies from PySCF's G₀W₀ (density-fitted, by analytic continuation), and with no level moved. Each estimates a band of the photoelectron spectrum, without spin–orbit coupling, though beyond about 20 eV a real band often breaks up into satellites. Levels that DFT puts deeper than 40 eV only keep DFT's energies, and are marked so. A level's make-up is Löwdin's, in the free atoms' orbitals. Each spin has levels of its own, which only roughly stand for the ion's multiplets.", "dipole_and_polarisability": "ωB97M-V without its VV10 term, in PySCF, with all electrons in x2c-TZVPPall and diffuse functions. The polarisability is the electronic part alone, from the dipole in small static fields."}, "checks_against_measurements": ["On 1 measured peak cross section of a transition metal's compound, BEB on Hartree–Fock's levels is off by 0.30 Å² (2.0%), but that is too few to judge. BEB on G₀W₀'s levels is off by 9.7%.", "The rates, and the cross sections away from the peak, aren't checked.", "On 23 measured first photoelectron bands of transition metals' compounds (mostly closed shells), G₀W₀ is off by a mean of 0.25 eV (2.6%) and at most 0.7 eV, which passes the limit of 5% that was set beforehand. Their deeper levels aren't checked.", "On 16 measured polarisabilities (of hydrides, halides, three metallocenes and OsO4), ωB97M-V is off by a mean of 0.31 Å³ (3.6%), which passes the limit of 6% that was set beforehand, as do its trends. It had no case like this one, so this counts as unchecked."], "vertical_ionisation_energy_eV": {"ωB97M-V": 8.48, "PBE0-D3(BJ)": 8.58, "r²SCAN-D4": 8.55, "B2GP-PLYP-D3(BJ)": 8.44, "CCSD(T)": 8.47}, "Hartree–Fock_orbitals_[binding_eV,kinetic_eV,electrons]": [[9.5, 27.5, 1], [10.0, 52.4, 1, "moved to the ionisation energy"], [10.6, 44.8, 2], [12.1, 19.1, 1], [12.4, 23.7, 1], [16.5, 79.5, 2], [16.9, 77.0, 1], [17.4, 79.4, 3], [41.0, 106.0, 2], [50.1, 51.1, 2], [51.7, 50.7, 1], [56.2, 49.1, 3], [91.6, 37.0, 1], [95.4, 36.0, 1], [714.1, 1013.4, 2]], "BEB_cross_section_Å²": {"10 eV": 0.147, "12 eV": 0.592, "15 eV": 1.55, "20 eV": 3.01, "30 eV": 4.96, "50 eV": 6.35, "70 eV": 6.69, "100 eV": 6.57, "200 eV": 5.38, "500 eV": 3.27, "1000 eV": 2.02}, "its_peak": {"eV": 76, "Å²": 6.7}, "BEB_rate_coefficient_for_Maxwellian_electrons_m³_per_s": {"kT = 2 eV": {"value": 3e-16, "with_the_methods'_highest_and_lowest_ionisation_energies": [2.9e-16, 3e-16]}, "kT = 3 eV": {"value": 2.1e-15, "with_the_methods'_highest_and_lowest_ionisation_energies": [2e-15, 2.1e-15]}, "kT = 5 eV": {"value": 1.2e-14, "with_the_methods'_highest_and_lowest_ionisation_energies": [1.1e-14, 1.2e-14]}, "kT = 10 eV": {"value": 5.2e-14, "with_the_methods'_highest_and_lowest_ionisation_energies": [5.2e-14, 5.2e-14]}}, "on_G₀W₀'s_levels": {"G₀W₀_levels_[binding_eV,kinetic_eV,electrons,make-up]": [[8.4, 52.0, 1, "84% W 5d"], [9.0, 31.7, 1, "48% W 5d, 42% W 6s"], [9.0, 42.7, 2, "94% W 5d"], [11.4, 21.8, 1, "63% H 1s"], [12.0, 24.5, 1, "55% H 1s, 22% W 5d"], [14.6, 79.0, 2, "92% F 2p"], [15.0, 77.1, 2, "86% F 2p"], [15.6, 81.3, 2, "86% F 2p"], [35.5, 107.7, 2, "91% F 2s"], [46.8, 50.7, 2, "100% W 5p", "DFT's"], [48.0, 50.0, 1, "97% W 5p", "DFT's"], [49.7, 49.6, 3, "99% W 5p", "DFT's"], [83.3, 37.4, 1, "99% W 5s", "DFT's"], [85.1, 37.0, 1, "99% W 5s", "DFT's"], [673.1, 1012.9, 2, "100% F 1s", "DFT's"]], "BEB_cross_section_Å²": {"10 eV": 0.341, "12 eV": 0.983, "15 eV": 2.1, "20 eV": 3.88, "30 eV": 5.98, "50 eV": 7.44, "70 eV": 7.76, "100 eV": 7.56, "200 eV": 6.12, "500 eV": 3.69, "1000 eV": 2.26}, "its_peak": {"eV": 72, "Å²": 7.77}, "BEB_rate_coefficient_for_Maxwellian_electrons_m³_per_s": {"kT = 2 eV": 4.7e-16, "kT = 3 eV": 3e-15, "kT = 5 eV": 1.5e-14, "kT = 10 eV": 6.5e-14}, "agreement": "Its first level, at 8.40 eV, is 2% below ωB97M-V's vertical ionisation energy without its spin–orbit shift. Its peak is 16% above that on Hartree–Fock's levels, and its rate at kT = 3 eV is 44% above theirs."}, "in_ωB97M-V": {"dipole_moment_D": 2.02, "mean_polarisability_Å³": 7.49}, "atoms_in_ωB97X-D3(BJ)_Å": "W 0.000 0.000 0.000; H -0.359 -1.686 0.100; F 1.486 0.791 0.840", "run_times": ["ωB97X-D3(BJ) relaxations of a neutral species, with its vibrations, and its single points in four functionals and with spin–orbit coupling, and its ions at that structure, its Hartree–Fock orbitals and its dipole in small fields, in PySCF (3 atoms): 321 s on 4 vCPUs (AMD EPYC).", "ωB97X-D3(BJ) single points of a neutral and its cation, with the neutral's Hartree–Fock orbitals and G0W0 levels, in PySCF (3 atoms): 15 s on 4 vCPUs (Intel Xeon)."]}